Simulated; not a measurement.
{"formula": "Ag2Sn2Te3", "space_group": "P2_1/c", "property": "Mössbauer parameters", "of": {"nucleus": "119Sn"}, "method": {"name": "r²SCAN+rVV10", "program": "dft", "known_error": "In our tests its isomer shifts missed 27 measured ones by 0.12 mm/s on average, and its splittings were typically a quarter off, and too large for tin(II)."}, "notes": ["The parameters are for atoms at rest. Velocities are for the γ ray of 23.87 keV. The splitting has the sign of eQVzz, for the excited level's tabulated quadrupole moment Q of −132 mb (Stone, IAEA, INDC(NDS)-0833, 2021).", "The isomer shift is against CaSnO₃ or SnO₂, from the density at the nucleus by a straight line that is fitted to the measured shifts of 27 sites. How well it ranks similar crystals hasn't been tested.", "Spin–orbit coupling is left out, which can move the gradients at and beside Sn and Te. In our tests it moved some heavy elements' by next to nothing, and Bi's in Bi₂Se₃ by over half.", "Where the asymmetry is near 1, the signs and Vzz's axis say little.", "The remaining notes are on the crystal's structure and ground state.", "r²SCAN+rVV10 puts Cu's and Ag's filled d levels too high, so such a compound's gap is typically 0.6 to 1.1 eV too narrow, and can close."], "structure": {"cell": {"a": 6.753, "b": 8.701, "c": 7.763, "beta": 117.31}, "sites": [["Ag", "4e", 0.4363, 0.1338, 0.0632], ["Sn", "4e", 0.1346, 0.6799, 0.875], ["Te", "2a", 0, 0, 0], ["Te", "4e", 0.3095, 0.0868, 0.6527]], "relaxed_in": "r²SCAN+rVV10", "starting_structure": "a calculated one from the Alexandria database"}, "values": {"sites": {"Sn": {"isomer_shift_mm_per_s": 3.29, "quadrupole_splitting_mm_per_s": 0.65, "Vzz_1e21_V_per_m2": -6.85, "asymmetry": 0.97, "Vzz_axis": "at 29° to its shortest bond (to Te)"}}}, "ground_state": {"method": "r²SCAN+rVV10", "program": "dft", "energy_above_hull_meV_per_atom": 103, "magnetic_order": "none"}, "notes_on_the_results": {"notes": ["By Löwdin's projections, Sn's valence shell holds 1.85 s and 2.04 p electrons, of which the p orbital along the axis of Vzz holds 0.75 electrons, and the two across it 0.64 each on average. These counts move charge from anions to cations, so they compare only between sites with like neighbours, and to about 0.03 electron. In our tests an imbalance of under 0.2 electron followed the gradient poorly. In a few test crystals an s electron was worth about +3.6 mm/s of shift, and a p electron −0.4."]}, "run_times": {"this_property": ["r²SCAN+rVV10 single point with electric field gradients, 2 runs (14 atoms): 19 s (220 k-points) and 31 s (480 k-points) on 16 vCPUs (AMD EPYC).", "r²SCAN+rVV10 single point (14 atoms, 220 k-points): 30 s on 16 vCPUs (AMD EPYC).", "Together these used 21 vCPU-minutes."]}}